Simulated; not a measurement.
{"formula": "CsRbCu2Se2", "space_group": "P2_1/m", "property": "effective masses", "method": {"name": "r²SCAN+rVV10 without spin–orbit coupling or phonons, as the bare bands' conductivity masses, averaged over each edge's carriers at 300 K", "program": "The DFT code and BoltzTraP2 26.3.1", "known_error": "In our tests against HSE06 with spin–orbit coupling, r²SCAN's mean masses were 8% off for the electrons of 12 semiconductors and 13% off for the holes of nine, which were mostly too light."}, "notes": ["A carrier's mass is the harmonic mean over directions.", "The distance to the next band is the least at one k-point, among the states within 0.1 eV of the edge.", "Values are capped at 50 mₑ. A heavier mass is only rough, and the interpolation's noise can make it far too light.", "Coordinates of k are in the reciprocal axes of the conventional cell.", "The remaining notes are on the crystal's structure and ground state.", "r²SCAN+rVV10 puts Cu's and Ag's filled d levels too high, so such a compound's gap is typically 0.6 to 1.1 eV too narrow, and can close."], "values": {"electron_mass_mₑ": 0.37, "electron_masses_by_direction_mₑ": {"along b": 0.16, "at 5° from c": 1.1, "at 5° from the normal to the bc plane": 1.3}, "electron_density_of_states_mass_mₑ": 0.59, "effective_density_of_conduction_states_at_300_K_per_cm3": 1.2e+19, "conduction_bottom_at": "Γ", "distance_to_the_next_conduction_band_eV": 0.1, "hole_mass_mₑ": 0.67, "hole_masses_by_direction_mₑ": {"along b": 0.23, "along c": 8.0, "normal to the bc plane": "over 50"}, "hole_density_of_states_mass_mₑ": 2.8, "effective_density_of_valence_states_at_300_K_per_cm3": 1.2e+20, "valence_top_at": "zone-boundary point k = (0.5, 0, 0)", "distance_to_the_next_valence_band_eV": 0.01}, "structure": {"cell": {"a": 7.997, "b": 5.043, "c": 10.554, "beta": 109.02}, "sites": [["Cs", "2e", 0.2179, 0.25, 0.4301], ["Rb", "2e", 0.2078, 0.25, 0.9277], ["Cu", "4f", 0.4967, 0.5, 0.2372], ["Se", "2e", 0.7457, 0.25, 0.3002], ["Se", "2e", 0.7524, 0.25, 0.823]], "relaxed_in": "r²SCAN+rVV10", "starting_structure": "a calculated one from the Alexandria database"}, "ground_state": {"method": "r²SCAN+rVV10", "program": "dft", "energy_above_hull_meV_per_atom": 1, "magnetic_order": "none"}, "notes_on_the_results": {"notes": ["Holes, whose edge lies at the zone-boundary point k = (0.5, 0, 0): 0.23 mₑ along b, 8.02 along c and 130 normal to the bc plane, with a harmonic mean of 0.67. Their density-of-states mass, with all bands and valleys, is 2.84 mₑ. At the edge's own wavevector, the next band lies 0.12 eV lower. Among the states within 0.1 eV of the edge, that vertical distance falls to about 0.01 eV."]}, "run_times": {"this_property": ["r²SCAN+rVV10 single point with band energies, 6 runs (12 atoms, 32 k-points): from 11 s (bands at 44 k-points) to 22 s (bands at 320 k-points) on 16 vCPUs (AMD EPYC), summing to 1.7 min.", "BoltzTraP2, band interpolation and Boltzmann transport (12 atoms, 5 bands, 655 irreducible k-points): 26 s on 4 vCPUs (AMD EPYC).", "Together these used 29 vCPU-minutes."]}}